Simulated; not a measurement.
{"formula": "HfZrO4", "space_group": "Cmmm", "property": "core-level binding energy in X-ray photoemission", "of": {"line": "O 1s"}, "method": {"name": "HSE06 without the valence electrons' spin–orbit coupling, with a core electron taken out of one atom in a supercell of 48 atoms, and the valence electrons relaxed (ΔSCF)", "program": "dft", "known_error": "In our tests without moments, this calculation in HSE06 missed 25 measured lines of B to Ti by 0.45 eV on average, mostly on the low side."}, "notes": ["The hole leaves the supercell charged. The DFT code adds 0.54 eV for its periodic images, with the electrons' permittivity of 4.3 to 4.9 that it gives in r²SCAN.", "Counted from the valence band's top, an energy tells as much of that top as of the atom's charge, and a spectrum that is counted from the Fermi level would lie higher.", "The sites of O are numbered as the structure lists them, and a value without a site is the mean over its atoms.", "The energies are the calculation's own, with no measured line to set their scale. In the supercell, the DFT code's search for a lower state of the electrons was off. Satellites, vibrations and surfaces are left out.", "The remaining notes are on the crystal's structure and ground state.", "The gap in r²SCAN is typically 20 to 30% too narrow, by our tests."], "caution": "The crystal's structure or ground state is in some doubt; see the notes after the results.", "values": {"binding_energy_from_the_valence_band_top_eV": 526.64, "binding_energy_from_the_valence_band_top_by_site_eV": {"O1": 526.65, "O2": 526.64}, "counted_from": "the valence band's top"}, "structure": {"cell": {"a": 6.856, "b": 6.871, "c": 3.238}, "sites": [["Hf", "2a", 0, 0, 0], ["Zr", "2c", 0.5, 0, 0.5], ["O", "4g", 0.3043, 0, 0], ["O", "4j", 0, 0.1935, 0.5]], "relaxed_in": "r²SCAN", "starting_structure": "a calculated one from the Materials Project"}, "ground_state": {"method": "r²SCAN", "program": "dft", "energy_above_hull_meV_per_atom": 52, "magnetic_order": "none"}, "notes_on_the_results": {"notes": ["The same calculation in plain r²SCAN gives a mean of 528.05 eV. Part of that difference is the core's own, and alike in all of the element's crystals.", "The remaining notes are on the crystal's structure and ground state.", "Another structure of this formula, one from the Materials Project in space group I4_1md, lies 15 meV per atom below the crystal."]}, "run_times": {"this_property": ["HSE06 single point (6 atoms, 64 k-points): 6 s on 16 vCPUs (AMD EPYC).", "r²SCAN DFPT permittivity and Born charges with their ground state (6 atoms, 128 k-points, 128-point k-mesh for the density and further k-points of its own for the field's response): 17 s on 4 vCPUs (AMD EPYC).", "pydefect, image-charge correction: 1 s on 4 vCPUs (AMD EPYC).", "HSE06 ΔSCF core-level binding energy from a ground state and a spin-polarised core-hole run, 2 runs (48 atoms, 2×2×2 k-mesh): 9.6 to 11 min each on 16 vCPUs (AMD EPYC).", "r²SCAN single point (6 atoms, 64 k-points): 3 s on 4 vCPUs (AMD EPYC).", "r²SCAN ΔSCF core-level binding energy from a ground state and a spin-polarised core-hole run, 2 runs (48 atoms, 2×2×2 k-mesh): 31 to 44 s each on 16 vCPUs (AMD EPYC).", "Together these used 5.9 vCPU-hours."]}}